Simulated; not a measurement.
{"formula": "Ca10InNb5O24", "space_group": "P1", "property": "electric field gradients and quadrupole couplings", "method": {"name": "r²SCAN", "program": "dft", "known_error": "In our tests on 74 crystals, 83 quadrupole couplings of various elements lay typically 10% from the measured ones, and within 25% four times in five, though small ones can be far off."}, "notes": ["The gradients are for atoms at rest. Vzz is the tensor's principal value of largest size. A coupling is the size of eQVzz/h, for the isotope's tabulated quadrupole moment Q (Stone, IAEA, INDC(NDS)-0833, 2021). A site's number counts its element's sites in the structure's order.", "Spin–orbit coupling is left out, which can move the gradients at and beside In. In our tests it moved some heavy elements' by next to nothing, and Bi's in Bi₂Se₃ by over half.", "The remaining notes are on the crystal's structure and ground state.", "In a wide-gap oxide of Ti, V, Nb, Ta, Mo or W, the gap in r²SCAN is typically 0 to 15% below the measured edge of absorption, by our tests."], "caution": "Some of these results are doubtful; see the notes after them.", "values": {"sites": {"Ca1": {"Vzz_1e21_V_per_m2": -3.19, "asymmetry": 0.79, "isotope": "43Ca", "quadrupole_coupling_size_MHz": 3.14, "highest_NQR_line_MHz": 0.629}, "Ca2": {"Vzz_1e21_V_per_m2": -3.33, "asymmetry": 0.76, "isotope": "43Ca", "quadrupole_coupling_size_MHz": 3.28, "highest_NQR_line_MHz": 0.66}, "Ca3": {"Vzz_1e21_V_per_m2": 1.93, "asymmetry": 0.86, "isotope": "43Ca", "quadrupole_coupling_size_MHz": 1.9, "highest_NQR_line_MHz": 0.376}, "Ca4": {"Vzz_1e21_V_per_m2": 2.74, "asymmetry": 0.81, "isotope": "43Ca", "quadrupole_coupling_size_MHz": 2.71, "highest_NQR_line_MHz": 0.539}, "Ca5": {"Vzz_1e21_V_per_m2": -3.24, "asymmetry": 0.75, "isotope": "43Ca", "quadrupole_coupling_size_MHz": 3.19, "highest_NQR_line_MHz": 0.644}, "Ca6": {"Vzz_1e21_V_per_m2": 1.92, "asymmetry": 0.48, "isotope": "43Ca", "quadrupole_coupling_size_MHz": 1.9, "highest_NQR_line_MHz": 0.397}, "Ca7": {"Vzz_1e21_V_per_m2": -2.26, "asymmetry": 0.62, "isotope": "43Ca", "quadrupole_coupling_size_MHz": 2.23, "highest_NQR_line_MHz": 0.458}, "Ca8": {"Vzz_1e21_V_per_m2": 1.6, "asymmetry": 0.89, "isotope": "43Ca", "quadrupole_coupling_size_MHz": 1.57, "highest_NQR_line_MHz": 0.309}, "Ca9": {"Vzz_1e21_V_per_m2": 1.26, "asymmetry": 0.98, "isotope": "43Ca", "quadrupole_coupling_size_MHz": 1.24, "highest_NQR_line_MHz": 0.239}, "Ca10": {"Vzz_1e21_V_per_m2": -2.8, "asymmetry": 0.55, "isotope": "43Ca", "quadrupole_coupling_size_MHz": 2.76, "highest_NQR_line_MHz": 0.573}, "In": {"Vzz_1e21_V_per_m2": -2.41, "asymmetry": 0.66, "Vzz_axis": "at 32° to its shortest bond (to O)", "isotope": "115In", "quadrupole_coupling_size_MHz": 44.9, "highest_NQR_line_MHz": 7.22}, "Nb1": {"Vzz_1e21_V_per_m2": 16.6, "asymmetry": 0.4, "isotope": "93Nb", "quadrupole_coupling_size_MHz": 128, "highest_NQR_line_MHz": 21.1}, "Nb2": {"Vzz_1e21_V_per_m2": -12.7, "asymmetry": 0.69, "isotope": "93Nb", "quadrupole_coupling_size_MHz": 98.0, "highest_NQR_line_MHz": 15.7}, "Nb3": {"Vzz_1e21_V_per_m2": 19.1, "asymmetry": 0.49, "isotope": "93Nb", "quadrupole_coupling_size_MHz": 147, "highest_NQR_line_MHz": 24.1}, "Nb4": {"Vzz_1e21_V_per_m2": -10.8, "asymmetry": 0.3, "isotope": "93Nb", "quadrupole_coupling_size_MHz": 83.5, "highest_NQR_line_MHz": 13.8}, "Nb5": {"Vzz_1e21_V_per_m2": 10.6, "asymmetry": 0.96, "isotope": "93Nb", "quadrupole_coupling_size_MHz": 82.4, "highest_NQR_line_MHz": 12.7}, "O1": {"Vzz_1e21_V_per_m2": 3.1, "asymmetry": 0.29, "isotope": "17O", "quadrupole_coupling_size_MHz": 1.92, "highest_NQR_line_MHz": 0.567}, "O2": {"Vzz_1e21_V_per_m2": 1.85, "asymmetry": 0.61, "isotope": "17O", "quadrupole_coupling_size_MHz": 1.15, "highest_NQR_line_MHz": 0.324}, "O3": {"Vzz_1e21_V_per_m2": -0.64, "asymmetry": 0.88, "isotope": "17O", "quadrupole_coupling_size_MHz": 0.395, "highest_NQR_line_MHz": 0.106}, "O4": {"Vzz_1e21_V_per_m2": 4.05, "asymmetry": 0.43, "isotope": "17O", "quadrupole_coupling_size_MHz": 2.51, "highest_NQR_line_MHz": 0.728}, "O5": {"Vzz_1e21_V_per_m2": 0.42, "asymmetry": 0.63, "isotope": "17O", "quadrupole_coupling_size_MHz": 0.262, "highest_NQR_line_MHz": 0.074}, "O6": {"Vzz_1e21_V_per_m2": 2.63, "asymmetry": 0.36, "isotope": "17O", "quadrupole_coupling_size_MHz": 1.63, "highest_NQR_line_MHz": 0.477}, "O7": {"Vzz_1e21_V_per_m2": 2.04, "asymmetry": 0.6, "isotope": "17O", "quadrupole_coupling_size_MHz": 1.26, "highest_NQR_line_MHz": 0.357}, "O8": {"Vzz_1e21_V_per_m2": -2.62, "asymmetry": 0.63, "isotope": "17O", "quadrupole_coupling_size_MHz": 1.62, "highest_NQR_line_MHz": 0.456}, "O9": {"Vzz_1e21_V_per_m2": 1.93, "asymmetry": 0.51, "isotope": "17O", "quadrupole_coupling_size_MHz": 1.19, "highest_NQR_line_MHz": 0.342}, "O10": {"Vzz_1e21_V_per_m2": 1.98, "asymmetry": 0.69, "isotope": "17O", "quadrupole_coupling_size_MHz": 1.23, "highest_NQR_line_MHz": 0.341}, "O11": {"Vzz_1e21_V_per_m2": 2.26, "asymmetry": 0.74, "isotope": "17O", "quadrupole_coupling_size_MHz": 1.4, "highest_NQR_line_MHz": 0.387}, "O12": {"Vzz_1e21_V_per_m2": 1.74, "asymmetry": 0.18, "isotope": "17O", "quadrupole_coupling_size_MHz": 1.08, "highest_NQR_line_MHz": 0.321}, "O13": {"Vzz_1e21_V_per_m2": 2.43, "asymmetry": 0.23, "isotope": "17O", "quadrupole_coupling_size_MHz": 1.51, "highest_NQR_line_MHz": 0.447}, "O14": {"Vzz_1e21_V_per_m2": 1.43, "asymmetry": 0.66, "isotope": "17O", "quadrupole_coupling_size_MHz": 0.885, "highest_NQR_line_MHz": 0.248}, "O15": {"Vzz_1e21_V_per_m2": 3.79, "asymmetry": 0.72, "isotope": "17O", "quadrupole_coupling_size_MHz": 2.34, "highest_NQR_line_MHz": 0.65}, "O16": {"Vzz_1e21_V_per_m2": 1.46, "asymmetry": 0.59, "isotope": "17O", "quadrupole_coupling_size_MHz": 0.905, "highest_NQR_line_MHz": 0.256}, "O17": {"Vzz_1e21_V_per_m2": 2.15, "asymmetry": 0.79, "isotope": "17O", "quadrupole_coupling_size_MHz": 1.33, "highest_NQR_line_MHz": 0.365}, "O18": {"Vzz_1e21_V_per_m2": 2.13, "asymmetry": 0.92, "isotope": "17O", "quadrupole_coupling_size_MHz": 1.32, "highest_NQR_line_MHz": 0.353}, "O19": {"Vzz_1e21_V_per_m2": 3.63, "asymmetry": 0.76, "isotope": "17O", "quadrupole_coupling_size_MHz": 2.25, "highest_NQR_line_MHz": 0.618}, "O20": {"Vzz_1e21_V_per_m2": -2.74, "asymmetry": 0.54, "isotope": "17O", "quadrupole_coupling_size_MHz": 1.7, "highest_NQR_line_MHz": 0.485}, "O21": {"Vzz_1e21_V_per_m2": 3.43, "asymmetry": 0.79, "isotope": "17O", "quadrupole_coupling_size_MHz": 2.12, "highest_NQR_line_MHz": 0.582}, "O22": {"Vzz_1e21_V_per_m2": -2.52, "asymmetry": 0.99, "isotope": "17O", "quadrupole_coupling_size_MHz": 1.56, "highest_NQR_line_MHz": 0.413}, "O23": {"Vzz_1e21_V_per_m2": 3.95, "asymmetry": 0.71, "isotope": "17O", "quadrupole_coupling_size_MHz": 2.45, "highest_NQR_line_MHz": 0.679}, "O24": {"Vzz_1e21_V_per_m2": 3.62, "asymmetry": 0.87, "isotope": "17O", "quadrupole_coupling_size_MHz": 2.24, "highest_NQR_line_MHz": 0.606}}}, "structure": {"cell": {"a": 7.986, "b": 7.989, "c": 9.715, "alpha": 113.33, "beta": 113.07, "gamma": 92.32}, "sites": [["Ca", "1a", 0, 0, 0], ["Ca", "1a", 0.001, 0.5019, 0.9838], ["Ca", "1a", 0.1093, 0.1564, 0.7453], ["Ca", "1a", 0.2041, 0.8047, 0.5066], ["Ca", "1a", 0.2153, 0.325, 0.4969], ["Ca", "1a", 0.3528, 0.9048, 0.2414], ["Ca", "1a", 0.5124, 0.5055, 0.0086], ["Ca", "1a", 0.5274, 0.0245, 0.0111], ["Ca", "1a", 0.6928, 0.2979, 0.4855], ["Ca", "1a", 0.7019, 0.8096, 0.4823], ["In", "1a", 0.8617, 0.4095, 0.2509], ["Nb", "1a", 0.0958, 0.6593, 0.749], ["Nb", "1a", 0.3489, 0.4034, 0.2427], ["Nb", "1a", 0.5994, 0.1683, 0.7416], ["Nb", "1a", 0.5992, 0.6711, 0.7466], ["Nb", "1a", 0.8723, 0.9126, 0.2522], ["O", "1a", 0.0196, 0.8404, 0.6611], ["O", "1a", 0.0429, 0.8143, 0.1582], ["O", "1a", 0.0644, 0.0529, 0.4722], ["O", "1a", 0.1558, 0.4959, 0.3168], ["O", "1a", 0.1642, 0.2626, 0.0203], ["O", "1a", 0.1952, 0.4714, 0.819], ["O", "1a", 0.2498, 0.8627, 0.9675], ["O", "1a", 0.3405, 0.6751, 0.6925], ["O", "1a", 0.3457, 0.2097, 0.3164], ["O", "1a", 0.4087, 0.6218, 0.215], ["O", "1a", 0.4071, 0.1305, 0.8084], ["O", "1a", 0.4603, 0.9693, 0.52], ["O", "1a", 0.5318, 0.3837, 0.701], ["O", "1a", 0.5544, 0.5704, 0.5122], ["O", "1a", 0.5746, 0.3303, 0.2074], ["O", "1a", 0.6591, 0.7441, 0.9825], ["O", "1a", 0.6592, 0.9856, 0.2958], ["O", "1a", 0.6844, 0.9256, 0.7987], ["O", "1a", 0.7618, 0.3401, 0.9886], ["O", "1a", 0.815, 0.1898, 0.698], ["O", "1a", 0.8277, 0.6887, 0.2863], ["O", "1a", 0.8783, 0.6338, 0.7925], ["O", "1a", 0.8803, 0.12, 0.1871], ["O", "1a", 0.9617, 0.4559, 0.5086]], "relaxed_in": "r²SCAN", "starting_structure": "a calculated one from the Materials Project"}, "ground_state": {"method": "r²SCAN", "program": "dft", "energy_above_hull_meV_per_atom": 13, "magnetic_order": "none"}, "notes_on_the_results": {"notes": ["By Löwdin's projections, In's p orbital along the axis of Vzz holds 0.43 electrons, and the two across it 0.41 each on average. These counts move charge from anions to cations, so they compare only between sites with like neighbours, and to about 0.03 electron. In our tests an imbalance of under 0.2 electron followed the gradient poorly.", "Where the asymmetry is near 1, Vzz's sign and axis say little."]}, "run_times": {"this_property": ["r²SCAN single point with electric field gradients (40 atoms, 96 k-points): 29 s on 16 vCPUs (AMD EPYC).", "r²SCAN single point (40 atoms, 96 k-points): 78 s on 16 vCPUs (AMD EPYC).", "Together these used 29 vCPU-minutes."]}}